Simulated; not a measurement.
{"formula": "Sb2Te", "space_group": "P-3m1", "property": "Seebeck coefficient against doping and temperature", "of": {"carriers": "electrons"}, "method": {"name": "Boltzmann equation at a constant relaxation time, on r²SCAN's bands with spin–orbit coupling and without rVV10", "program": "The DFT code and BoltzTraP2 26.3.1", "known_error": "In our tests on six undoped semimetals at 300 K, it had the wrong sign in four, and missed the measured coefficients by 9 to 177 μV/K. In our tests on 18 doped crystals with gaps under 1 eV in r²SCAN, it missed 76 measured coefficients by 24 μV/K in the median, and nine in ten by under 100. Our checks add no k-points between the lines that a note describes, so a value can occasionally be off by several times what they show, above all where many bands cross near an edge, as in a supercell."}, "notes": ["Each mass is that of one parabolic band with as many electrons and the same conductivity or Seebeck coefficient. Those are of the electrons alone, and count the undoped crystal's own among them.", "The values without an axis are for grains of all orientations side by side.", "While one sign of carrier conducts, the coefficient depends on how the relaxation time changes with energy, and not on its length. The second set of values has scattering in proportion to the density of states, which in doped crystals missed measurements by more, nearly always falling short, and sometimes had the wrong sign.", "The highest power factor is sought among the dopings of 10¹⁷ to 10²¹ per cm³ that give the coefficient the carriers' own sign, and leave the Fermi level within 0.5 eV of the gap.", "Doping only moves the Fermi level in the static crystal's bands, which is crude at 10²¹ per cm³. Phonon drag and polarons are left out, and whether the crystal can be so doped or so heated isn't calculated."], "caution": "Some of these results are doubtful; see the notes after them.", "values": {"net_doping_per_cm3": [1e+18, 1e+19, 1e+20, 1e+21], "seebeck_coefficient_microvolt_per_K": {"300 K": [18, -104, -149, -43], "600 K": [3, -20, -156, -85], "900 K": [-17, -25, -95, -117]}, "seebeck_coefficient_with_scattering_by_density_of_states_microvolt_per_K": {"300 K": [null, 79, -17, -5], "600 K": [46, 48, 39, -22], "900 K": [34, 34, 35, -19]}, "seebeck_coefficient_by_axis_microvolt_per_K": {"a": {"300 K": [38, -88, -158, -43], "600 K": [12, -11, -156, -84], "900 K": [-12, -19, -90, -113]}, "c": {"300 K": [-46, -143, -125, null], "600 K": [-31, -54, -156, -88], "900 K": [-38, -46, -113, -128]}}, "conductivity_over_relaxation_time_1e18_per_ohm_m_s": {"300 K": [3.6, 3.8, 17, 110], "600 K": [12, 12, 18, 100], "900 K": [23, 23, 26, 92]}, "conductivity_over_relaxation_time_by_axis_1e18_per_ohm_m_s": {"a": {"300 K": [4.1, 4.1, 18, 130], "600 K": [14, 14, 20, 120], "900 K": [28, 27, 30, 110]}, "c": {"300 K": [2.6, 3.3, 15, null], "600 K": [8.2, 8.3, 13, 69], "900 K": [15, 15, 18, 65]}}, "undoped_seebeck_coefficient_microvolt_per_K": {"300 K": 32, "600 K": 5, "900 K": -17}, "undoped_seebeck_coefficient_with_scattering_by_density_of_states_microvolt_per_K": {"300 K": null, "600 K": 46, "900 K": 34}, "undoped_seebeck_coefficient_by_axis_microvolt_per_K": {"a": {"300 K": 51, "600 K": 15, "900 K": -11}, "c": {"300 K": -30, "600 K": -29, "900 K": -37}}, "undoped_conductivity_over_relaxation_time_1e18_per_ohm_m_s": {"300 K": 3.7, "600 K": 12, "900 K": 23}, "undoped_conductivity_over_relaxation_time_by_axis_1e18_per_ohm_m_s": {"a": {"300 K": 4.2, "600 K": 14, "900 K": 28}, "c": {"300 K": 2.6, "600 K": 8.2, "900 K": 15}}, "undoped_carriers_of_each_sign_per_cm3": {"300 K": 5.3e+18, "600 K": 3.1e+19, "900 K": 8.5e+19}, "fermi_level_above_the_conduction_band_bottom_eV": {"300 K": [-0.03, -0.01, 0.07, 0.23], "600 K": [-0.05, -0.04, 0.02, 0.21], "900 K": [-0.07, -0.06, -0.02, 0.18]}, "conductivity_mass_in_electron_masses": {"300 K": [0.14, 0.14, 0.17, 0.25], "600 K": [0.19, 0.19, 0.2, 0.28], "900 K": [0.24, 0.24, 0.25, 0.31]}, "seebeck_mass_in_electron_masses": {"300 K": [1.0, 1.1, 1.4, 1.4], "600 K": [1.4, 1.4, 1.4, 1.5], "900 K": [1.5, 1.5, 1.5, 1.5]}, "highest_power_factor_over_relaxation_time_1e10_W_per_m_K2_s": {"300 K": 40, "600 K": 88, "900 K": 130}, "doping_at_that_power_factor_per_cm3": {"300 K": 2e+20, "600 K": 4e+20, "900 K": 8e+20}, "seebeck_coefficient_at_that_power_factor_microvolt_per_K": {"300 K": -119, "600 K": -128, "900 K": -126}, "gap_of_these_bands_eV": 0.0}, "structure": {"cell": {"a": 4.31, "c": 17.788}, "sites": [["Sb", "2c", 0, 0, 0.3489], ["Sb", "2d", "1/3", "2/3", 0.11], ["Sb", "2d", "1/3", "2/3", 0.4344], ["Te", "1a", 0, 0, 0], ["Te", "2d", "1/3", "2/3", 0.7948]], "relaxed_in": "r²SCAN+rVV10", "starting_structure": "a calculated one from the Materials Project"}, "ground_state": {"method": "r²SCAN+rVV10", "program": "dft", "energy_above_hull_meV_per_atom": 5, "magnetic_order": "none"}, "notes_on_the_results": {"notes": ["The undoped crystal's own electrons and holes change the coefficient by 10 μV/K or more up to 10¹⁹ per cm³ at 300 K, up to 10²⁰ at 600 K and up to 10²⁰ at 900 K, and the second set's often at heavier doping and lower temperature too. Those values, of which some even have their sign reversed, hang on the gap, and on giving electrons and holes the same relaxation time. r²SCAN can close a real gap.", "The bands have next to no gap or overlap, against an overlap of 0.12 eV without spin–orbit coupling. A narrow gap or an overlap can change much with the method, and these results with it.", "The sums count the calculated bands' states within 1.2 eV of the band edges, with BoltzTraP2's limit on the Fermi function's argument (fd._FD_XMAX) set to 60. For the second set, our script finds the mean squared velocity at each energy in bins of 0.005 meV, on up to eight randomly shifted k-meshes.", "BoltzTraP2 interpolated the bands from 4,906 k-points that symmetry leaves distinct, and misses further points near the edges by about 1 meV. The crystal's lattice planes lie up to 17.8 Å apart, so each k-point near a band edge was put on a line of 16 across the zone, at right angles to those planes. As a check, the sums were repeated with lines of half as many, and with a Fourier series that is smoother from one line to the next, and on a coarser mesh of the interpolated bands, each time with other random shifts. That changes the given tables of Seebeck coefficients and conductivities by 5% or less, with a coefficient's size taken as at least 86 μV/K and at most 500. Any that it changes by over 5%, or doesn't give, is null, as is an axis's coefficient wherever its conductivity is. So is any mass or power factor that rests on one, or itself changes by over 10%, or whose best doping isn't settled.", "If the real crystal has a gap, even HSE06 may leave it too narrow or closed, since the structure was relaxed without one, which can move the bonds that set it.", "The undoped values hang on the gap, and the coefficient above all on the assumption that electrons and holes have the same relaxation time. At 900 K the two sets disagree even in its sign, so the bands alone don't settle it.", "The remaining notes are on the crystal's structure and ground state.", "The ground state's bands, in r²SCAN+rVV10, touch or overlap only slightly, and that functional can close a real gap."]}, "run_times": {"this_property": ["r²SCAN single point, 2 runs (9 atoms): 5 s (36 k-points) and 13 s (225 k-points) on 4 vCPUs (AMD EPYC).", "r²SCAN single point with band energies, 3 runs (9 atoms, 98 k-points): from 16 s (bands at 35 k-points) to 24 s (bands at 64 k-points) on 4 vCPUs (AMD EPYC), summing to 64 s.", "r²SCAN single point with band energies (9 atoms, 98 k-points, bands at 311 k-points): 36 s on 16 vCPUs (AMD EPYC).", "r²SCAN+SOC single point with band energies, 23 runs (9 atoms, 98 k-points): from 1.8 min (bands at 27 k-points) to 13 min (bands at 236 k-points) on 16 vCPUs, summing to 2.4 h.", "BoltzTraP2, band interpolation and Boltzmann transport, 2 runs (9 atoms, 11 bands, 4,906 irreducible k-points): 4.5 to 5.0 min each on 16 vCPUs.", "BoltzTraP2, band interpolation and Boltzmann transport, 2 runs (9 atoms, 11 bands): 2.0 min (2,466 irreducible k-points) and 3.9 min (4,906 irreducible k-points) on 4 vCPUs (AMD EPYC).", "Together these used 42 vCPU-hours."]}}